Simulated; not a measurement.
{"formula": "V2MoCr", "space_group": "Imm2", "property": "magnetic ground state among collinear orders", "method": {"name": "r²SCAN", "program": "dft", "known_error": "On metals of V to Ni other than oxides and halides in our tests, it told rightly whether a magnet has a net moment or is an antiferromagnet in 82 of 96, made strong magnets' net moments 14% too large on average, and gave moments to 13 of 22 that have no magnetic order. Its competing phases and elements may have used any of our builds. Put on one zero, their energies agreed within 0.13 meV per atom in nine of ten, but about one magnetic run in fifty ended in another state."}, "notes": ["The moments are spins alone, and a site's is that within a sphere whose radius is about 0.4 of its atom's shortest bond.", "A label such as V1 counts that element's sites, in the structure's order.", "The polarisation is averaged over about 0.1 eV.", "Moments that are too large can reverse the polarisation's sign, as they do in iron.", "r²SCAN puts the magnetic metals Cr, Fe and Co too low in energy beside many of their compounds, so one that has been made can seem unstable, most of all where that element is among its competing phases.", "In our tests r²SCAN made most magnetic metals' net moments too large, a few by over half. A weak moment can be several times too large, and even a large one may not be real."], "caution": "Some of these results are doubtful; see the notes after them.", "structure": {"cell": {"a": 2.998, "b": 4.148, "c": 8.666}, "sites": [["V", "2a", 0, 0, 0], ["V", "2b", 0, 0.5, 0.2442], ["Mo", "2a", 0, 0, 0.4922], ["Cr", "2b", 0, 0.5, 0.7474]], "relaxed_in": "r²SCAN", "starting_structure": "a calculated one from the Alexandria database"}, "values": {"magnetic_order": "ferrimagnetic", "kind_of_order_is_decided_in_this_method": true, "net_moment_μB_per_formula_unit": 0.14, "magnetisation_T": 0.031, "site_moments_μB": {"V1": 0.24, "V2": 0.86, "Mo": 0.05, "Cr": -1.15}, "spin_polarisation_at_fermi_level_percent": 8, "list_of_orders": [{"order": "the ground state's order (spins opposed in all of the Cr–V2 pairs at 2.56 Å and all at 4.31 Å)", "energy_meV_per_magnetic_atom": 0}, {"order": "spins opposed in all of the Cr–V2 pairs at 2.56 Å and none at 4.31 Å (0.5 μB on V and 0.8 μB on Cr)", "energy_meV_per_magnetic_atom": 11.7}, {"order": "no moments", "energy_meV_per_magnetic_atom": 14.7}]}, "ground_state": {"method": "r²SCAN", "program": "dft", "energy_above_hull_meV_per_atom": 62}, "notes_on_the_results": {"notes": ["By their coarse meshes of k-points, the list's energies can be several meV off.", "Spins are opposed in all of the Cr–V2 pairs at 2.56 Å and in none of the Cr–Cr pairs at 3.00 Å.", "This is the lowest state found from 24 collinear starts. The list's distances and energies, per magnetic atom, are from rougher runs with fewer k-points, on the structure relaxed from parallel spins. Some spins of a parallel start turned over by themselves, so there is no relaxed parallel state to compare with. The atoms that count as magnetic here are half of the V and all of the Cr."]}}